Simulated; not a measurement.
{"formula": "La2Cu4GaAl3", "space_group": "P-4m2", "property": "plasma frequency and Fermi velocity", "method": {"name": "r²SCAN", "program": "The DFT code and BoltzTraP2 26.3.1", "known_error": "In our tests on 28 metals, its plasma frequencies missed the measured ones by 13% in the median and were mostly too high, most of all in the magnets Fe and FeSn, at 1.7 and 2.6 times the measured."}, "notes": ["BoltzTraP2 interpolated the bands from 1768 irreducible k-points. The sums over the Fermi surface are at 300 K, without spin–orbit coupling. The plasma frequency is Drude's, unscreened. All electrons are taken to have one mean free path λ, which isn't calculated. Correlations that make electrons heavier are left out."], "values": {"plasma_frequency_eV": 4.68, "rms_fermi_velocity_1e5_m_per_s": 4.73, "resistivity_times_mean_free_path_1e-16_ohm_m2": 11.7, "lowest_plasma_frequency_eV": 3.94, "highest_plasma_frequency_eV": 5.0, "resistivity_times_mean_free_path_along_best_axis_1e-16_ohm_m2": 10.3, "resistivity_times_mean_free_path_along_worst_axis_1e-16_ohm_m2": 15.9}, "structure": {"cell": {"a": 4.297, "c": 10.089}, "sites": [["La", "2g", 0, 0.5, 0.2475], ["Cu", "1a", 0, 0, 0], ["Cu", "1b", 0.5, 0.5, 0], ["Cu", "2g", 0, 0.5, 0.6294], ["Ga", "1c", 0.5, 0.5, 0.5], ["Al", "1d", 0, 0, 0.5], ["Al", "2g", 0, 0.5, 0.8774]], "relaxed_in": "r²SCAN", "starting_structure": "a calculated one from the Alexandria database"}, "ground_state": {"method": "r²SCAN", "program": "dft", "energy_above_hull_meV_per_atom": 62, "magnetic_order": "none"}, "notes_on_the_results": {"notes": ["The plasma frequency is 5.00 eV in the ab plane and 3.94 along c, with a root mean square of 4.68. On their own k-mesh, these sums have 0.70 states per eV and atom at the Fermi level.", "The resistivity times λ is 10.3 × 10⁻¹⁶ Ω m² in the ab plane and 15.9 along c, with a harmonic mean of 11.7."]}, "run_times": {"this_property": ["r²SCAN single point with band energies (10 atoms, 256 k-points, bands at 50 k-points): 24 s on 4 vCPUs (AMD EPYC).", "r²SCAN single point with band energies, 9 runs (10 atoms, 256 k-points): from 14 s (bands at 126 k-points) to 38 s (bands at 884 k-points) on 16 vCPUs (AMD EPYC), summing to 4.2 min.", "BoltzTraP2, band interpolation and Boltzmann transport, 5 runs (10 atoms, 8 bands): from 8 s (126 irreducible k-points) to 32 s (1,768 irreducible k-points) on 4 vCPUs (AMD EPYC), summing to 72 s.", "Together these used 73 vCPU-minutes."]}}